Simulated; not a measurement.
{"subject": "Diffusion of one Zr adatom on TiN(111), with a full layer of F in the places of the next N", "series": ["Adatoms on TiN(111), with a full layer of F in the places of the next N, in which the adatom changes"], "substrate": "The cell has Ti₄₈F₁₂N₃₆O₁₂ and one adatom, in 10.35 × 10.35 Å at 120°, and is 24.9 Å high. The slab was cut from the bulk crystal, with 7 atomic layers, of which 4 are Ti. The lowest 3 are held at the bulk's places. A held layer of O covers its back. Its lattice constants are r²SCAN+rVV10's. The full, ordered layer is an idealised ending. The clean slab was relaxed in each semilocal method, also from one random shake, which found nothing lower by over 0.02 eV.", "method": {"r²SCAN+rVV10": "Plane-wave PAW in the DFT code, with a cutoff of 570 eV (the middle of a smooth one), 3 × 3 k-points centred on Γ, Gaussian smearing of 0.15 eV extrapolated to zero, and a dipole correction. Spin is collinear, with a free moment. Each site and saddle is converged to 0.03 eV/Å on DFT's own forces, and each saddle's DFT curvature along its path is negative or nearly zero, unless a doubt says otherwise. Forces had an SCF tolerance of 1e-6 eV an atom, which is looser than the default. Each energy had the default, and the program's search for lower electronic states.", "rev-vdW-DF2": "Converged in the same way in the same cell, with a cutoff of 510 eV. r²SCAN+rVV10's points didn't give its barriers, so it had a search of its own, from those paths.", "RPBE": "Converged in the same way in the same cell, with a cutoff of 510 eV. r²SCAN+rVV10's points didn't give its barriers, so it had a search of its own, from those paths.", "search": "The learned potential PET-MAD-S v1.6.0, corrected to this case's 58 r²SCAN+rVV10 points, proposed the structures. From 6 unlike places it found 4 sites and traced 15 paths between sites. Exchange with the surface's atoms isn't covered. Every energy here is DFT's, but which sites a saddle joins, and the stability of each point in other directions, rest on that corrected potential. Two uncorrected potentials also relaxed starts on and between the surface's caps, and gave no new low site.", "left_out": "The energies have no zero-point or thermal part, and no spin–orbit coupling. The cell is neutral, and the surface has no defects but those named."}, "known_errors": ["Against 87 measured barriers on flat faces, mostly of metals, r²SCAN+rVV10's median error is 26% (0.08 eV), more often too high than too low, which misses our mark of 20%. Between cases that share an adatom or a substrate and differ by over 0.1 eV, it has the right order in 169 of 186 pairs, with a mean error of 47% of the mean difference. The measurements have errors too, and those of different laboratories sometimes differ severalfold. Only 9 of them aren't on metals (Ge(001), Si(001), TiO2(110), graphene), and there the median error is 31% (0.09 eV), or 26% in PBEsol.", "Against 26 measured adsorption energies of metal atoms, nearly all on metals, r²SCAN+rVV10's median error is 26% (0.53 eV; always guessing the measured median gives 15%), and it binds too strongly in 21. That misses our mark of 10%.", "A harder search from other starts, begun on another potential, was made for 19 random cases of this sort (4 slower ones, on the less symmetric faces above all, had not ended, and may do worse). It changed 1 of 18 barriers by over 0.03 eV (+0.12 eV), and 3 more had a value in only one of the searches. Rearranged structures are only met by chance, and it met one over 0.1 eV below the usual search's lowest in 4 of those cases. In one its lowest site was 0.1 eV (3%) lower.", "Thicker or wider slabs of this sort weren't tried with an adatom."], "meanings": "An adsorption energy is from the clean slab and the free atom, and is negative where the atom binds. A barrier for hopping is the highest saddle on the lowest route that was found from the adatom's lowest site to a copy of it, less that site's energy. A structure counts as rearranged, and not as a site, if an atom of the slab has left its place, or if the adatom lies over 2 Å below where it would touch the slab from above (by covalent radii). The capping F isn't counted in that height, so a site may lie between the caps or under them. At a site no such F has come off the slab.", "doubts": ["Some of these results are doubtful; see the notes after them."], "energies_eV": {"barrier for hopping, in the easiest direction": {"r²SCAN+rVV10": 0.637, "rev-vdW-DF2": 0.683, "RPBE": 0.059}, "adsorption energy": {"r²SCAN+rVV10": -3.655, "rev-vdW-DF2": -4.057, "RPBE": -0.878}, "adsorption energy in the rearranged structure": {"r²SCAN+rVV10": -3.871}}, "agreement_between_methods": ["They agree on the sign of each energy that more than one of them gives."], "routes_in_r²SCAN+rVV10": {"barrier for hopping, in the easiest direction": "Routes of this height span the whole plane. On the corrected potential one of them has 3 moves, of 0.1, 3.0 and 0.1 Å, and advances by (0.0, 3.0) Å. A move of under 0.3 Å is the surface's own rearrangement, such as a dimer's flip. At its highest saddle it is mostly the surface's atoms that move."}, "sites_and_saddles_in_r²SCAN+rVV10": {"lowest site": {"nearest_neighbours_A": "3 F at 2.04, 1 Ti at 2.53", "height_over_the_clean_slab's_outermost_atom_A": 0.99, "most_displaced_atom_of_the_slab": "F, by 1.34 Å, with its neighbours 1 Zr at 2.04, 1 Ti at 2.26 Å", "adatom's_Bader_charge_e": 1.6, "adatom's_Hirshfeld_moment_muB": 0.0, "cell's_moment_muB": 0.38, "change_in_the_work_function_eV": -0.34, "atoms_around_the_adatom_A": "Zr 0.00 0.00 0.00; F -1.56 -1.30 0.14; F 1.91 -0.70 0.14; F -0.35 2.00 0.13; Ti 0.00 0.00 -2.53; Ti -0.07 2.74 -1.98; Ti -2.34 -1.43 -1.98; Ti 2.41 -1.31 -1.98; Ti -2.51 1.45 -2.21; Ti 0.00 -2.90 -2.21; Ti 2.51 1.44 -2.21; F -3.52 0.06 -1.00; F 1.81 3.02 -1.00; F 1.71 -3.08 -1.00; N -1.79 -0.02 -3.42; N 0.88 1.56 -3.42; N 0.91 -1.54 -3.42"}, "saddle of the hop": {"energy_over_the_lowest_site_eV": 0.637, "nearest_neighbours_A": "1 F at 1.91, 1 F at 2.18, 1 F at 2.26, 1 Ti at 2.82, 1 Ti at 2.83, 1 Ti at 3.18", "height_over_the_clean_slab's_outermost_atom_A": 1.19, "most_displaced_atom_of_the_slab": "F, by 2.42 Å, with its neighbours 1 Zr at 1.91 Å", "adatom's_Bader_charge_e": 1.3, "adatom's_Hirshfeld_moment_muB": 0.81, "cell's_moment_muB": 1.32, "change_in_the_work_function_eV": -0.49, "adatom's_rough_share_of_the_motion_along_the_path": 0.03, "atoms_around_the_adatom_A": "Zr 0.00 0.00 0.00; F 0.97 -1.14 1.20; F 0.41 2.01 -0.72; F -2.01 0.40 -0.94; Ti 1.39 0.31 -2.44; Ti -1.04 -1.09 -2.40; Ti -1.04 1.79 -2.41; F 3.19 0.39 -1.22; F -2.03 -2.63 -1.22; N -0.27 0.35 -3.64; Ti 1.42 -2.60 -2.40; F -2.00 3.33 -1.23"}, "other site 1": {"energy_over_the_lowest_site_eV": 0.146, "nearest_neighbours_A": "3 F at 2.11, 1 Ti at 2.46", "height_over_the_clean_slab's_outermost_atom_A": 0.86, "most_displaced_atom_of_the_slab": "F, by 0.90 Å", "adatom's_Bader_charge_e": 1.34, "adatom's_Hirshfeld_moment_muB": 0.0, "change_in_the_work_function_eV": -0.57, "atoms_around_the_adatom_A": "Zr 0.00 0.00 0.00; F -1.05 1.83 -0.05; F -1.05 -1.83 -0.05; F 2.11 0.00 -0.05; Ti 0.00 0.00 -2.46; Ti 2.45 1.33 -1.96; Ti -0.07 -2.79 -1.96; Ti 2.45 -1.33 -1.96; Ti -0.07 2.79 -1.96; Ti -2.38 1.46 -1.96; Ti -2.38 -1.46 -1.96; F 1.73 -3.00 -0.84; F 1.73 3.00 -0.84; F -3.46 0.00 -0.84; N 0.90 1.55 -3.31; N 0.90 -1.55 -3.31; N -1.80 0.00 -3.31"}, "rearranged structure": {"energy_over_the_lowest_site_eV": -0.216, "nearest_neighbours_A": "1 F at 1.92, 2 F at 2.00, 1 Ti at 2.69", "height_over_the_clean_slab's_outermost_atom_A": 1.21, "most_displaced_atom_of_the_slab": "F, by 2.53 Å, with its neighbours 1 Zr at 1.92 Å", "adatom's_Bader_charge_e": 1.82, "adatom's_Hirshfeld_moment_muB": 0.0, "change_in_the_work_function_eV": 0.04, "atoms_around_the_adatom_A": "Zr 0.00 0.00 0.00; F -0.75 -1.30 1.20; F -0.72 1.87 -0.11; F 1.98 0.31 -0.11; Ti -0.29 -0.51 -2.63; Ti -0.35 2.32 -2.24; Ti 2.19 0.86 -2.24; F 1.51 2.61 -1.23; N 0.60 1.03 -3.59; Ti -2.78 0.97 -2.40; Ti 2.23 -1.92 -2.40; F 1.47 -3.54 -1.23; F -3.80 -0.50 -1.23; Ti -2.78 -1.96 -2.40; Ti -0.31 -3.39 -2.40; N -2.05 -0.49 -3.62; N 0.60 -2.02 -3.62"}}, "in_the_other_searches": {"rev-vdW-DF2": {"lowest site": {"nearest_neighbours_A": "3 F at 2.03, 1 Ti at 2.55", "size_of_the_adatom's_moment_muB": 0.0}, "saddle of the easiest hop": {"nearest_neighbours_A": "1 F at 2.02, 1 F at 2.05, 1 Ti at 2.62, 1 F at 2.89, 1 F at 2.90, 1 Ti at 2.94", "size_of_the_adatom's_moment_muB": 0.0}}, "RPBE": {"lowest site": {"nearest_neighbours_A": "2 F at 2.20, 1 F at 3.28, 1 F at 3.32, 1 Ti at 3.53", "size_of_the_adatom's_moment_muB": 2.71}, "saddle of the easiest hop": {"nearest_neighbours_A": "1 F at 2.23, 1 F at 2.29, 1 F at 2.77, 1 Ti at 3.63, 1 F at 3.67, 1 Ti at 3.82", "size_of_the_adatom's_moment_muB": 2.74}}}, "clean_surface": {"work_function_eV": {"r²SCAN+rVV10": 4.28, "rev-vdW-DF2": 4.67, "RPBE": 4.54}, "top_layer's_d_band_centre_from_the_Fermi_level_eV": {"r²SCAN+rVV10": {"Ti": 0.63}}}, "free_atom": {"moment_muB": {"r²SCAN+rVV10": 4.0, "rev-vdW-DF2": 2.0, "RPBE": 2.0}, "note": "Each is that method's lowest state, while the real atom has 2 unpaired electrons (by ASE's table)."}, "notes_on_the_results": {"doubts": ["In rev-vdW-DF2 another search's lowest site relaxed into a rearranged structure, 0.22 eV under its own. So its barriers are those of a metastable adatom.", "In RPBE another search's lowest site relaxed into a rearranged structure, 3.66 eV under its own. So its barriers are those of a metastable adatom.", "rev-vdW-DF2 converged on a lower saddle than the one given, which the search's last paths don't include, so it may have missed a lower route.", "rev-vdW-DF2 converged on a lower minimum than the one given, which the search's last paths don't include, so it may have missed a lower site.", "The search met a structure in which the atom has gone beneath the surface, or displaced or reacted with its atoms, and which is 0.22 eV lower in r²SCAN+rVV10, 0.22 eV lower in rev-vdW-DF2 and 3.66 eV lower in RPBE. So any barriers are those of a metastable adatom, and the barrier to that structure, which wasn't calculated, may be lower.", "In r²SCAN+rVV10 and rev-vdW-DF2 a path between sites that is lower than the hop leads down into a rearranged structure, on the corrected potential. It wasn't counted as a hop, so the atom may well sink or react before it hops, and no rates are given.", "The separate search in RPBE gave a lower barrier for hopping in the easiest direction. Its saddle isn't quite r²SCAN+rVV10's, so the difference may be a missed path's, and not the functional's.", "At the saddle of the hop one Ti–F bond has gone from 2.13 to 3.90 Å, with that F 1.91 Å from the adatom. So that barrier is of a move that breaks or stretches such a bond, and only the corrected potential says that it's remade afterwards.", "The methods give the adatom unlike spins at its lowest site, with 0.0 μB in r²SCAN+rVV10, 0.0 μB in rev-vdW-DF2 and 2.7 μB in RPBE."]}, "run_times": ["r²SCAN+rVV10 relaxation of a clean slab (108 atoms): 615 s on 16 vCPUs (AMD EPYC).", "search for sites and paths on the learned potential PET-MAD-S v1.6.0 (109 atoms): 204 s on 8 vCPUs (Intel Xeon).", "r²SCAN+rVV10 single points that steer the search in the DFT code, 12 runs (109 atoms): 20 to 41 s each on one H100.", "search for sites and paths on the learned potential PET-MAD-S v1.6.0, corrected to the DFT points so far, 15 runs (109 atoms): 235 to 3,995 s each on 8 vCPUs (AMD EPYC, Intel Xeon).", "r²SCAN+rVV10 points that settle a minimum, and its search for lower states, in the DFT code, 4 runs (109 atoms): 70 to 135 s each on one H100.", "r²SCAN+rVV10 points that settle a saddle, and its search for lower states, in the DFT code, 5 runs (109 atoms): 59 to 137 s each on one H100.", "search for sites and paths on the learned potential PET-MAD-S v1.6.0, corrected to the DFT points so far (109 atoms): 841 s on 16 vCPUs (Intel Xeon).", "search for sites between the caps, on the learned potential PET-MAD-S v1.6.0 (109 atoms): 83 s on 16 vCPUs (Intel Xeon).", "search for sites between the caps, on the learned potential PET-OMAD-S v1.0.0 (109 atoms): 96 s on 16 vCPUs (AMD EPYC).", "r²SCAN+rVV10 single point of a clean slab, with the search for lower states, in the DFT code (108 atoms): 613 s on 16 vCPUs (AMD EPYC).", "r²SCAN+rVV10 states of a free atom in the DFT code (1 atoms): 752 s on 8 vCPUs (AMD EPYC).", "rev-vdW-DF2 relaxation of a clean slab, 2 runs (108 atoms): 41 to 285 s each on 16 vCPUs (AMD EPYC).", "rev-vdW-DF2 single point of a clean slab, with the search for lower states, in the DFT code (108 atoms): 246 s on 16 vCPUs (AMD EPYC).", "rev-vdW-DF2 states of a free atom in the DFT code (1 atoms): 83 s on 8 vCPUs (AMD EPYC).", "rev-vdW-DF2 points that settle a minimum, and its search for lower states, in the DFT code, 4 runs (109 atoms): 40 to 136 s each on one H100.", "rev-vdW-DF2 points that settle a saddle, and its search for lower states, in the DFT code, 8 runs (109 atoms): 46 to 160 s each on one H100.", "rev-vdW-DF2 single points that steer the search in the DFT code, 8 runs (109 atoms): 15 to 30 s each on one H100.", "RPBE relaxation of a clean slab, 2 runs (108 atoms): 29 to 284 s each on 16 vCPUs (AMD EPYC).", "RPBE single point of a clean slab, with the search for lower states, in the DFT code (108 atoms): 239 s on 16 vCPUs (AMD EPYC).", "RPBE states of a free atom in the DFT code (1 atoms): 33 s on 8 vCPUs (AMD EPYC).", "RPBE points that settle a minimum, and its search for lower states, in the DFT code, 7 runs (109 atoms): 58 to 151 s each on one H100.", "RPBE points that settle a saddle, and its search for lower states, in the DFT code, 7 runs (109 atoms): 44 to 217 s each on one H100.", "RPBE single points that steer the search in the DFT code, 2 runs (109 atoms): 15 to 17 s each on one H100."]}